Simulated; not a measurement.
{"formula": "Mg3MnCo8", "space_group": "R3m", "property": "magnetocrystalline anisotropy and orbital moments", "method": {"name": "r²SCAN with spin–orbit coupling, in the projected form, by second variation, summed by tetrahedra, without the spins' canting", "program": "dft", "known_error": "On 20 ferromagnetic metals in our tests, given their measured structures and orders, it had the measured easy direction for 16 and the anisotropy constant within a factor of two for 10, but another order can reverse its sign. r²SCAN has no unique form for spins that can tilt. On 60 random magnets with small cells, in the DFT code but with smearing, older PAW data and coarser k-meshes, the spin–orbit part in its multicollinear form, which we trust less, differed from the projected form's by a median of 21%, and had the other sign for 6."}, "notes": ["The anisotropy is for 0 K, and includes the dipolar energy. We haven't tested the orbital moments against measurements.", "An element's sites are numbered as they come in the structure.", "The remaining notes are on the crystal's structure and ground state.", "r²SCAN puts the magnetic metals Cr, Fe and Co too low in energy beside many of their compounds, so one that has been made can seem unstable, most of all where that element is among its competing phases.", "r²SCAN can give a metal moments that are too large, or that the real one lacks, and can choose the wrong order."], "caution": "Some of these results are doubtful; see the notes after them.", "values": {"anisotropy_constant_MJ_per_m3": -0.022, "anisotropy_energy_meV_per_magnetic_atom": -0.0024, "easy_plane_at_right_angles_to": "c", "direction_is_clear_of_the_k_point_error": false, "spin_magnetisation_T": 1.29, "orbital_moments_μB": {"spins along c": {"Mn": 0.018, "Co1": 0.088, "Co2": 0.079, "Co3": 0.083, "Co4": 0.085}, "spins along a": {"Mn": 0.018, "Co1": 0.081, "Co2": 0.081, "Co3": 0.086, "Co4": 0.083}}}, "structure": {"cell": {"a": 4.801, "c": 23.426}, "sites": [["Mg", "3a", 0, 0, 0], ["Mg", "3a", 0, 0, 0.1263], ["Mg", "3a", 0, 0, 0.5028], ["Mn", "3a", 0, 0, 0.6274], ["Co", "3a", 0, 0, 0.3138], ["Co", "3a", 0, 0, 0.8136], ["Co", "9b", 0.1668, 0.8332, 0.898], ["Co", "9b", 0.1675, 0.8325, 0.3962]], "relaxed_in": "r²SCAN", "starting_structure": "a calculated one from the Alexandria database"}, "ground_state": {"method": "r²SCAN", "program": "dft", "energy_above_hull_meV_per_atom": 29, "magnetic_order": "ferromagnetic"}, "notes_on_the_results": {"notes": ["Spin–orbit coupling is added to the collinear state by second variation. In r²SCAN the spin moments within atomic spheres are Mg1 −0.12, Mg2 −0.12, Mg3 −0.11, Mn 3.83, Co1 1.94, Co2 1.86, Co3 1.91, Co4 1.87 μB. The magnetic atoms are taken to be those of Mn, Co1, Co2, Co3 and Co4.", "The spins come out lying in the plane at right angles to c. Along c they cost 0.0024 meV per magnetic atom more, so K = −0.022 MJ/m³, to within about 0.047 from the k-points and how they are summed. K is too near its error, so which direction is easier isn't settled.", "In meV per magnetic atom, the energy along a less that along c is made of +0.0023 from spin–orbit coupling in second variation with smearing, −0.0013 from removing the smearing and −0.0034 from the dipolar fields between the atoms (without a sample's shape). Half the change in each element's spin–orbit energy is Mg +0.0001, Mn −0.0008, Co +0.0030. That splits what two elements cause together equally between them, and would add up to the first part if second order were exact. The shares leave out what removing the smearing adds, so they are at best a rough guide to which element causes the anisotropy.", "Orbital moments are means over a site's atoms, projected on orthogonalised (Löwdin) atomic orbitals, in second variation, and positive where parallel to the atom's spin.", "The anisotropy field 2|K|/M would be 0.044 T, but no field, magnetic hardness or energy product is given as a value, since K's sign isn't settled.", "The dipolar part is summed over the spin density of the run without spin–orbit coupling. It leaves out each atom's field on itself, taking an atom to be all the points that lie nearest to it. With touching spheres as the atoms, it would be −0.0033 meV per magnetic atom, in place of −0.0034.", "In its projected form, r²SCAN sees the spin density only along the direction that is being tested, so a tilt of the spins away from that direction has no exchange field. Symmetry lets the spins cant when they lie along some of these directions. The projected form leaves out the energy of that canting, which can exceed the whole anisotropy, and reverse its sign.", "The finest k-mesh has 2,048 points. The directions' energies are summed on it by tetrahedra, which have no smearing but converge more slowly with the k-mesh. The density, the spin and orbital moments and the elements' shares have a Gaussian smearing of 0.1 eV. The PAW data and the cutoff, of 561 eV, are the defaults of the DFT code."]}, "run_times": {"this_property": ["r²SCAN single point (12 atoms, 256 k-points, spin-polarised): 67 s on 4 vCPUs (Intel Xeon).", "NumPy and SciPy, dipolar sum over the spin density: 9 s on 4 vCPUs (Intel Xeon).", "r²SCAN single point with force-theorem magnetic anisotropy, continued from the converged state (12 atoms, 256 k-points, 2,048-point k-mesh for the non-self-consistent bands, spin-polarised): 6.7 min on 4 vCPUs (Intel Xeon).", "Together these used 32 vCPU-minutes."]}}